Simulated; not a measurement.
{"formula": "TbIr3B2", "space_group": "P6/mmm", "property": "plasma frequency and Fermi velocity", "method": {"name": "r²SCAN", "program": "Our DFT code and BoltzTraP2 26.3.1", "known_error": "In our tests on 28 metals, its plasma frequencies missed the measured ones by 13% in the median and were mostly too high, most of all in the magnets Fe and FeSn, at 1.7 and 2.6 times the measured."}, "notes": ["BoltzTraP2 interpolated the bands from 209 irreducible k-points. The sums over the Fermi surface are at 300 K, without spin–orbit coupling. The plasma frequency is Drude's, unscreened. All electrons are taken to have one mean free path λ, which isn't calculated. Correlations that make electrons heavier are left out.", "The remaining notes are on the crystal's structure and ground state.", "Tb is calculated as trivalent, with its 4f electrons held in the core, so their moment and levels are left out. Its PAW file is pslibrary's, regenerated with an added f projector that was set by agreement with VASP.", "The ground state's values with spin–orbit coupling are our DFT code's without it, plus the changes that VASP finds in r²SCAN, since our DFT code can't add it with our PAW files that hold 4f electrons in the core."], "structure": {"cell": {"a": 5.448, "c": 3.121}, "sites": [["Tb", "1a", 0, 0, 0], ["Ir", "3g", 0.5, 0, 0.5], ["B", "2c", "1/3", "2/3", 0]], "relaxed_in": "r²SCAN", "starting_structure": "a calculated one from the Materials Project"}, "values": {"plasma_frequency_eV": 4.27, "rms_fermi_velocity_1e5_m_per_s": 5.81, "resistivity_times_mean_free_path_1e-16_ohm_m2": 16.8, "lowest_plasma_frequency_eV": 3.34, "highest_plasma_frequency_eV": 5.7, "resistivity_times_mean_free_path_along_best_axis_1e-16_ohm_m2": 9.96, "resistivity_times_mean_free_path_along_worst_axis_1e-16_ohm_m2": 25.6}, "ground_state": {"method": "r²SCAN", "program": "our DFT code", "energy_above_hull_meV_per_atom": 8, "magnetic_order_without_4f_moments": "none"}, "notes_on_the_results": {"notes": ["The plasma frequency is 3.34 eV in the ab plane and 5.70 along c, with a root mean square of 4.27. On their own k-mesh, these sums have 0.28 states per eV and atom at the Fermi level.", "The resistivity times λ is 25.6 × 10⁻¹⁶ Ω m² in the ab plane and 9.96 along c, with a harmonic mean of 16.8."]}, "run_times": {"this_property": ["Our DFT code, r²SCAN single point with band energies, 3 runs (6 atoms, 637 k-points): from 8 s (bands at 96 k-points) to 12 s (bands at 320 k-points) on 4 vCPUs (AMD EPYC), summing to 31 s.", "BoltzTraP2, band interpolation and Boltzmann transport, 2 runs (6 atoms, 5 bands): 11 s (209 irreducible k-points) and 14 s (96 irreducible k-points) on 4 vCPUs (AMD EPYC).", "Together these used 3.7 vCPU-minutes."]}}